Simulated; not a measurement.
{"formula": "HgMn3I8", "space_group": "R-3m", "property": "relaxed structure and formation energy", "method": {"name": "r²SCAN+U+rVV10 (U = 1.7 eV on Mn)", "program": "our DFT code", "known_error": "On oxides and halides with a U in our tests, it missed measured formation enthalpies by 0.03 eV per atom and volumes by 2% on average. Its competing phases and elements may have used any of our builds. Put on one zero, their energies agreed within 0.13 meV per atom in nine of ten, but about one magnetic run in fifty ended in another state."}, "notes": ["A learned potential took the relaxation's first steps, and DFT finished it. No distortion of lower symmetry was looked for, except any that an order of spins or orbitals brings, so the crystal may be unstable against one.", "The values with spin–orbit coupling rest on a further run, with no atom moved and the spins started along c. All the others leave it out. In our tests on six compounds, our DFT code and VASP differed by 0.01 eV per atom on average in the coupling's effect on the formation energy.", "The hull is built from a list of measured and predicted phases of these elements, in the same method. Most of those were relaxed by a learned potential and then loosely by DFT, which in a few left the potential's cell as it was.", "The energies of the metals with a U, and of O₂, F₂ and Cl₂, each have a shift that is fitted to measured formation enthalpies.", "A label such as I1 counts that element's sites, in the structure's order.", "The formation energy is relative to solid Hg, Mn's fitted energy and solid I₂.", "Our list of phases has no other structure of this formula, so none was compared.", "Its gap is called direct or indirect in the zone of the magnetic cell, which is twice as large as the crystal's primitive cell and folds its bands.", "In our tests on five chlorides and bromides, the gap in r²SCAN with a U was up to 1.5 eV too narrow.", "With spin–orbit coupling a gap in r²SCAN+U+rVV10 is usually too narrow, so it needn't be nearer the real one than the gap without.", "r²SCAN+U+rVV10 can choose the wrong magnetic order, or give one to a crystal that really has none."], "caution": "Some of these results are doubtful; see the notes after them.", "values": {"formation_energy_eV_per_atom": -0.704, "energy_above_hull_meV_per_atom": 15, "band_gap_eV": 1.07, "gap_is_direct": true, "least_direct_gap_eV": 1.07, "density_g_per_cm3": 5.51, "volume_Å3_per_atom": 34.7, "magnetic_order": "antiferromagnetic", "kind_of_order_is_decided_in_this_method": true, "net_moment_μB_per_formula_unit": 0.0, "formation_energy_with_spin_orbit_eV_per_atom": -0.689, "band_gap_with_spin_orbit_eV": 0.79, "dimensions_of_bonding": 2, "is_polar": false, "nearest_neighbours_Å": {"Mn–I": 2.92, "Hg–I": 3.0}, "neighbours": {"Hg": "6 I at 3.00 Å [HgI₆ octahedron]", "Mn": "6 I (4 at 2.92 and 2 at 2.93 Å) [MnI₆ octahedron]", "I1": "3 Mn at 2.93 Å", "I2": "2 Mn at 2.92 Å and 1 Hg at 3.00 Å"}, "lowest_mixture_of_other_formulas": [{"formula": "MnI2", "space_group": "P-3m1", "share_of_atoms": 0.75, "formation_energy_eV_per_atom": -0.848, "structure_is_from": "the Materials Project"}, {"formula": "HgI2", "space_group": "Cmc2_1", "share_of_atoms": 0.25, "formation_energy_eV_per_atom": -0.332, "structure_is_from": "the Materials Project"}], "energy_above_that_mixture_meV_per_atom": 15}, "structure": {"cell": {"a": 8.364, "c": 20.62}, "sites": [["Hg", "3a", 0, 0, 0], ["Mn", "9e", 0.5, 0, 0], ["I", "6c", 0, 0, 0.2526], ["I", "18h", 0.162, 0.838, 0.5846]], "relaxed_in": "r²SCAN+U+rVV10 (U = 1.7 eV on Mn)", "before_relaxation": {"source": "a calculated one from the Alexandria database", "space_group": "R-3m", "cell": {"a": 8.435, "c": 22.497}, "sites": [["Hg", "3a", 0, 0, 0], ["Mn", "9e", 0.5, 0, 0], ["I", "6c", 0, 0, 0.2603], ["I", "18h", 0.1599, 0.8401, 0.5919]]}}, "notes_on_the_results": {"notes": ["Through its 6 I, Hg shares edges with 6 Mn. Through its 6 I, Mn shares edges with 2 Hg and 4 Mn.", "The strongest bonds, judged by their lengths, form layers, and the shortest contact between those is I–I at 4.20 Å.", "Occupations of the d shells' natural orbitals, out of 1 for each spin, with U = 1.7 eV on Mn: Mn, majority 1.00 × 5 and minority 0.11 × 2, 0.02 × 3.", "Its band edges weren't searched for again with spin–orbit coupling, so its gap with that may be too wide."]}, "run_times": {"relaxation_and_ground_state": ["The learned potential PET-OMat, first guess at the structure, which DFT may not use (12 atoms): 7 s on 4 vCPUs (AMD EPYC).", "Our DFT code, r²SCAN+U+rVV10 single point, 7 runs (12 atoms, spin-polarised): from 19 s (3×3×3 k-mesh, light settings) to 31 s (4×4×4 k-mesh, light settings) on 4 vCPUs (Intel Xeon), summing to 2.9 min.", "Our DFT code, r²SCAN+U+rVV10 single point, 7 runs (spin-polarised): from 9 s (12 atoms, 50 k-points, light settings) to 35 s (24 atoms, 32 k-points, light settings) on 16 vCPUs (Intel Xeon), summing to 2.4 min.", "Our DFT code, r²SCAN+U+rVV10 relaxation, 6 runs (spin-polarised): from 16 s (24 atoms, 49 k-points, 2 steps) to 30 s (12 atoms, 98 k-points, 4 steps) on 16 vCPUs (Intel Xeon), summing to 2.0 min.", "Our DFT code, r²SCAN+U+rVV10 single point with band energies, 3 runs (24 atoms, spin-polarised): from 27 s (16 k-points, bands at 6 k-points) to 53 s (49 k-points, bands at 20 k-points) on 16 vCPUs (Intel Xeon), summing to 1.9 min.", "Our DFT code, r²SCAN+U+rVV10+SOC single point with band energies (24 atoms, 16 k-points, bands at 6 k-points): 46 s on 16 vCPUs (Intel Xeon).", "Together these used 2.1 vCPU-hours."]}}